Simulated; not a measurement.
{"formula": "Hf3Ti2Al3", "space_group": "P6_3/mcm", "property": "plasma frequency and Fermi velocity", "method": {"name": "r²SCAN", "program": "The DFT code and BoltzTraP2 26.3.1", "known_error": "In our tests on 28 metals, its plasma frequencies missed the measured ones by 13% in the median and were mostly too high, most of all in the magnets Fe and FeSn, at 1.7 and 2.6 times the measured."}, "notes": ["BoltzTraP2 interpolated the bands from 429 irreducible k-points. The sums over the Fermi surface are at 300 K, without spin–orbit coupling. The plasma frequency is Drude's, unscreened. All electrons are taken to have one mean free path λ, which isn't calculated. Correlations that make electrons heavier are left out.", "These are the figures of the magnetic order that is given, and can change much with that order.", "The remaining notes are on the crystal's structure and ground state.", "r²SCAN can give a metal moments that are too large, or that the real one lacks, and can choose the wrong order."], "values": {"plasma_frequency_eV": 2.14, "rms_fermi_velocity_1e5_m_per_s": 1.94, "resistivity_times_mean_free_path_1e-16_ohm_m2": 21.9, "lowest_plasma_frequency_eV": 2.04, "highest_plasma_frequency_eV": 2.31, "resistivity_times_mean_free_path_along_best_axis_1e-16_ohm_m2": 18.2, "resistivity_times_mean_free_path_along_worst_axis_1e-16_ohm_m2": 24.3}, "structure": {"cell": {"a": 7.987, "c": 5.41}, "sites": [["Hf", "6g", 0.2368, 0, 0.25], ["Ti", "4d", "1/3", "2/3", 0], ["Al", "6g", 0.5956, 0, 0.25]], "relaxed_in": "r²SCAN", "starting_structure": "a calculated one, made by putting other elements into a structure from the Materials Project or the Crystallography Open Database and relaxing it with the learned potential PET-OMat"}, "ground_state": {"method": "r²SCAN", "program": "dft", "energy_above_hull_meV_per_atom": 14, "magnetic_order": "antiferromagnetic"}, "notes_on_the_results": {"notes": ["The plasma frequency is 2.04 eV in the ab plane and 2.31 along c, with a root mean square of 2.14. On their own k-mesh, these sums have 0.87 states per eV and atom at the Fermi level.", "The resistivity times λ is 24.3 × 10⁻¹⁶ Ω m² in the ab plane and 18.2 along c, with a harmonic mean of 21.9."]}, "run_times": {"this_property": ["r²SCAN single point with band energies, 7 runs (16 atoms, 441 k-points, spin-polarised): from 30 s (bands at 35 k-points) to 3.0 min (bands at 320 k-points) on 16 vCPUs, summing to 12 min.", "BoltzTraP2, band interpolation and Boltzmann transport, 4 runs (16 atoms, 20 bands): from 3 s (35 irreducible k-points) to 6 s (429 irreducible k-points) on 4 vCPUs (AMD EPYC), summing to 17 s.", "Together these used 3.3 vCPU-hours."]}}